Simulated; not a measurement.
{"formula": "PdZnInGa", "space_group": "Cm", "property": "electric field gradients and quadrupole couplings", "method": {"name": "r²SCAN", "program": "our DFT code", "known_error": "In our tests on 74 crystals, 83 quadrupole couplings of various elements lay typically 10% from the measured ones, and within 25% four times in five, though small ones can be far off."}, "notes": ["The gradients are for atoms at rest. Vzz is the tensor's principal value of largest size. A coupling is the size of eQVzz/h, for the isotope's tabulated quadrupole moment Q (Stone, IAEA, INDC(NDS)-0833, 2021).", "Spin–orbit coupling is left out, which can move the gradients at and beside In. In our tests it moved some heavy elements' by next to nothing, and Bi's in Bi₂Se₃ by over half.", "The gradient at Pd is what is left of large parts that cancel. In our repeats of gradients over 0.3 × 10²¹ V/m² that passed our other checks, our DFT code's and VASP's sizes differed by over a quarter at 3 of 36 sites of Pd and 12 of 55 of Pt."], "caution": "Some of these results are doubtful; see the notes after them.", "structure": {"cell": {"a": 8.61, "b": 3.385, "c": 6.102, "beta": 127.11}, "sites": [["Pd", "2a", 0, 0, 0], ["Zn", "2a", 0.3671, 0, 0.19], ["In", "2a", 0.7513, 0, 0.4499], ["Ga", "2a", 0.6148, 0, 0.7866]], "relaxed_in": "r²SCAN", "starting_structure": "a calculated one from the Alexandria database"}, "values": {"sites": {"Pd": {"Vzz_1e21_V_per_m2": -3.97, "asymmetry": 0.71, "isotope": "105Pd", "quadrupole_coupling_size_MHz": 63.3, "highest_NQR_line_MHz": 17.6}, "Zn": {"Vzz_1e21_V_per_m2": -4.6, "asymmetry": 0.32, "isotope": "67Zn", "quadrupole_coupling_size_MHz": 13.6, "highest_NQR_line_MHz": 4.0}, "In": {"Vzz_1e21_V_per_m2": -11.8, "asymmetry": 0.61, "isotope": "115In", "quadrupole_coupling_size_MHz": 220, "highest_NQR_line_MHz": 35.5}, "Ga": {"Vzz_1e21_V_per_m2": -4.27, "asymmetry": 0.76, "Vzz_axis": "at 45° to its shortest bond (to Pd)", "isotope": "69Ga", "quadrupole_coupling_size_MHz": 17.6, "highest_NQR_line_MHz": 9.63}}}, "ground_state": {"method": "r²SCAN", "program": "our DFT code", "energy_above_hull_meV_per_atom": 96, "magnetic_order": "none"}, "notes_on_the_results": {"notes": ["By Löwdin's projections, Ga's p orbital along the axis of Vzz holds 0.81 electrons, and the two across it 0.77 each on average. These counts move charge from anions to cations, so they compare only between sites with like neighbours, and to about 0.03 electron. In our tests an imbalance of under 0.2 electron followed the gradient poorly.", "At Pd, Zn and In, a coarser mesh of k-points may change the gradient by up to a quarter, or by 0.04 × 10²¹ V/m² where it is small.", "The remaining notes are on the crystal's structure and ground state.", "The crystal's relaxation began in space group P1 with 4 atoms in the primitive cell, and ended within 0.03 Å of the higher symmetry of space group Cm."]}, "run_times": {"this_property": ["Our DFT code, r²SCAN single point with electric field gradients, 2 runs (4 atoms): 88 s (5,760 k-points) and 2.5 min (15,444 k-points) on 16 vCPUs (Intel Xeon).", "Our DFT code, r²SCAN single point (4 atoms, 3,080 k-points): 60 s on 16 vCPUs (Intel Xeon).", "Together these used 79 vCPU-minutes."]}}